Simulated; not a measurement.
{"formula": "C10H15Br2Cl3O", "space_group": "P2_1", "property": "effective masses", "method": {"name": "r²SCAN+rVV10 without spin–orbit coupling or phonons, as the bare bands' conductivity masses, averaged over each edge's carriers at 300 K", "program": "The DFT code and BoltzTraP2 26.3.1"}, "notes": ["A carrier's mass is the harmonic mean over directions.", "The distance to the next band is the least at one k-point, among the states within 0.1 eV of the edge.", "A density-of-states mass gives the effective density of states at 300 K, and can lie under the conductivity mass where a band isn't parabolic.", "Values are capped at 50 mₑ. A heavier mass is only rough, and the interpolation's noise can make it far too light.", "Coordinates of k are in the reciprocal axes of the conventional cell.", "The remaining notes are on the crystal's structure and ground state.", "In a crystal of molecules, the gap in r²SCAN+rVV10 was typically 35 to 45% narrower than by G₀W₀ in our tests."], "values": {"electron_mass_mₑ": 5.1, "electron_masses_by_direction_mₑ": {"along a": 2.2, "along b": 9.1, "normal to the ab plane": "over 50"}, "electron_density_of_states_mass_mₑ": 5.3, "effective_density_of_conduction_states_at_300_K_per_cm3": 3e+20, "conduction_bottom_at": "Γ", "distance_to_the_next_conduction_band_eV": 0.07, "hole_mass_mₑ": 24, "hole_masses_by_direction_mₑ": {"along a": 12, "along b": 34, "normal to the ab plane": "over 50"}, "hole_density_of_states_mass_mₑ": 11, "effective_density_of_valence_states_at_300_K_per_cm3": 8.6e+20, "valence_top_at": "zone-boundary point k = (0.5, 0, −0.5)", "distance_to_the_next_valence_band_eV": 0.0}, "structure": {"cell": {"a": 11.127, "b": 6.122, "c": 11.63, "beta": 115.85}, "sites": [["C", "2a", 0.0165, 0, 0.3201], ["C", "2a", 0.1138, 0.5291, 0.7987], ["C", "2a", 0.1651, 0.3133, 0.8718], ["C", "2a", 0.2139, 0.1547, 0.8017], ["C", "2a", 0.2672, 0.3554, 0.01], ["C", "2a", 0.3271, 0.1536, 0.0908], ["C", "2a", 0.3878, 0.5499, 0.6063], ["C", "2a", 0.4033, 0.21, 0.2316], ["C", "2a", 0.4159, 0.8123, 0.3058], ["C", "2a", 0.4834, 0.0269, 0.3136], ["H", "2a", 0.0147, 0.8684, 0.3819], ["H", "2a", 0.0468, 0.8032, 0.8377], ["H", "2a", 0.1007, 0.9832, 0.2971], ["H", "2a", 0.1384, 0.1232, 0.705], ["H", "2a", 0.1915, 0.5816, 0.77], ["H", "2a", 0.2221, 0.4621, 0.0552], ["H", "2a", 0.2425, -0.0012, 0.8517], ["H", "2a", 0.2475, 0.0373, 0.0769], ["H", "2a", 0.3017, 0.2246, 0.796], ["H", "2a", 0.3284, 0.833, 0.3244], ["H", "2a", 0.3282, 0.4191, 0.5458], ["H", "2a", 0.3813, 0.7411, 0.2105], ["H", "2a", 0.3964, 0.0732, 0.0606], ["H", "2a", 0.466, 0.3529, 0.2443], ["H", "2a", 0.483, 0.6964, 0.3754], ["O", "2a", 0.1012, 0.6801, 0.8838], ["Br", "2a", 0.01, 0.1807, 0.8932], ["Br", "2a", 0.0566, 0.2662, 0.4257], ["Cl", "2a", 0.283, 0.2983, 0.2917], ["Cl", "2a", 0.297, 0.7896, 0.5848], ["Cl", "2a", 0.4035, 0.5199, 0.007]], "relaxed_in": "r²SCAN+rVV10", "starting_structure": "a measured one from the Crystallography Open Database"}, "ground_state": {"method": "r²SCAN+rVV10", "program": "dft", "energy_above_hull_meV_per_atom": 138, "magnetic_order": "none"}, "notes_on_the_results": {"notes": ["Electrons, whose edge lies at Γ: 2.16 mₑ along a, 9.14 along b and 59 normal to the ab plane, with a harmonic mean of 5.09. Their density-of-states mass, with all bands and valleys, is 5.29 mₑ. At the edge's own wavevector, the next band lies 0.30 eV higher. Among the states within 0.1 eV of the edge, that vertical distance falls to about 0.07 eV.", "Holes, whose edge lies at the zone-boundary point k = (0.5, 0, −0.5): 11.7 mₑ along a, 34.1 along b and 120 normal to the ab plane, with a harmonic mean of 24.4. Their density-of-states mass, with all bands and valleys, is 10.6 mₑ. At the edge's own wavevector, the next band lies 0.09 eV lower. Among the states within 0.1 eV of the edge, that vertical distance falls to zero."], "on_the_method": {"known_error": "We have no test on crystals of molecules or on bands as narrow as its electrons' and holes', whose masses depend strongly on the functional, and whose real carriers often hop as small polarons."}}, "run_times": {"this_property": ["r²SCAN+rVV10 single point with band energies, 5 runs (62 atoms, 16 k-points): from 15 s (bands at 28 k-points) to 4.6 min (bands at 320 k-points) on 16 vCPUs, summing to 12 min.", "BoltzTraP2, band interpolation and Boltzmann transport (62 atoms, 10 bands, 377 irreducible k-points): 4 s on 4 vCPUs (AMD EPYC).", "Together these used 3.2 vCPU-hours."]}}